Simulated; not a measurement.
{"formula": "MnGa2MoO6", "space_group": "C2/c", "property": "electronic permittivity and Born charges", "method": {"name": "HSE06 perturbation theory, with the ions held, on the structure from r²SCAN+U (U = 1.7 eV on Mn and 2.7 eV on Mo), in its magnetic order", "program": "dft", "known_error": "In our tests of HSE06 on 15 magnetic insulators, beside four in which it gave no value or didn't finish, the electronic permittivity was typically 6% from the measured one, and no crystal's mean error was much over 10%, except in two compounds of Eu, whose values were 20 and 51% too high, but no tested crystal had a moment on a 4d or 5d metal."}, "notes": ["The indices and the reflectance, at normal incidence, hold well below the gap and above the vibrations, and the polarisability is by Clausius and Mossotti's relation. A single permittivity is a mean over directions, and the single index and the reflectance follow from the mean electronic permittivity. The principal indices are listed lowest first, and the birefringence is their spread.", "Tensors have x along a and y in the plane of a and b, and a Born tensor is that of the atom at its site's listed position, with a row for each direction of the field. An element's sites are numbered in the structure's order.", "The structure's stability wasn't tested in HSE06.", "The remaining notes are on the crystal's structure and ground state.", "The gap in r²SCAN+U may be too narrow, but a U on Mo or W can also open a gap in a crystal that is really a metal.", "r²SCAN+U can choose the wrong magnetic order, or give one to a crystal that really has none."], "caution": "Some of these results are doubtful; see the notes after them.", "values": {"electronic_permittivity": 4.22, "refractive_index": 2.05, "principal_refractive_indices": [1.99, 2.01, 2.159], "birefringence": 0.169, "reflectance_below_the_gap": 0.119, "electronic_polarisability_Å3_per_formula_unit": 14.5, "electronic_permittivity_tensor": [[3.98, 0, 0.1], [0, 4.04, 0], [0.1, 0, 4.65]], "born_charges_e": [{"site": "Mn", "mean": 2.41, "tensor": [[1.84, 0, 0.02], [0, 2.81, 0], [-0.21, 0, 2.57]]}, {"site": "Ga", "mean": 3.1, "tensor": [[3.31, 0.01, 0.17], [-0.25, 2.8, -0.21], [0.2, 0.41, 3.2]]}, {"site": "Mo", "mean": 4.89, "tensor": [[4.39, 0, 0.08], [0, 4.3, 0], [0.4, 0, 5.98]]}, {"site": "O1", "mean": -2.28, "tensor": [[-1.71, -0.32, -0.71], [-0.31, -1.65, -0.19], [-0.76, -0.15, -3.49]]}, {"site": "O2", "mean": -2.24, "tensor": [[-2.67, 0.53, -0.02], [0.52, -2.32, -0.2], [-0.1, -0.22, -1.73]]}, {"site": "O3", "mean": -2.23, "tensor": [[-2.05, -0.71, 0.52], [-0.77, -2.39, -0.02], [0.56, 0.16, -2.25]]}]}, "structure": {"cell": {"a": 9.718, "b": 9.221, "c": 5.307, "beta": 99.38}, "sites": [["Mn", "4e", 0, 0.086, 0.25], ["Ga", "8f", 0.1902, 0.407, 0.3017], ["Mo", "4e", 0, 0.7288, 0.25], ["O", "8f", 0.1081, 0.2613, 0.0984], ["O", "8f", 0.118, 0.1021, 0.6354], ["O", "8f", 0.1359, 0.4219, 0.623]], "relaxed_in": "r²SCAN+U (U = 1.7 eV on Mn and 2.7 eV on Mo)", "starting_structure": "a calculated one from the Alexandria database"}, "ground_state": {"method": "r²SCAN+U", "program": "dft", "energy_above_hull_meV_per_atom": 56, "magnetic_order": "antiferromagnetic"}, "notes_on_the_results": {"notes": ["Where the gap without exact exchange is narrow or closed, as it is here, HSE06's electronic permittivity can be far off.", "The remaining notes are on the crystal's structure and ground state.", "In rougher runs, whose k-points may differ, another magnetic order lies only 1.7 meV per Mn or Mo atom above the one that is given, and has a gap in r²SCAN+U that is about 0.4 eV narrower."]}, "run_times": {"this_property": ["HSE06 single point (20 atoms, 36 k-points, spin-polarised): 5.8 min on 16 vCPUs (Intel Xeon).", "HSE06 DFPT permittivity and Born charges with their ground state (20 atoms, 36 k-points, further k-points of its own for the field's response, spin-polarised): 10 min on 32 vCPUs (Intel Xeon).", "Together these used 7.0 vCPU-hours."]}}